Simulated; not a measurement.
{"formula": "ZnSnF6", "space_group": "R-3", "property": "point defect", "of": {"defect": "Al on Sn's site"}, "method": {"name": "DD-RSH-CAM supercell at one k-point, with the atoms held where r²SCAN left them after a search in PBEsol, and corrected for its size", "program": "VASP 6.6.1, with our DFT code for the band gap and the permittivities, and pydefect 0.10.1 for the correction", "known_error": "Four deep acceptors' levels were 0.4 to 1.2 eV deeper than measured."}, "notes": ["Charges from +1 to −1 were calculated, in a supercell of 64 atoms whose images lie 10.3 Å apart. There, at one mean-value k-point, away from Γ, VASP relaxed ten defect structures with PBEsol, and then, with r²SCAN, the best at each charge that the defect held. A relaxation stops, often at its first step in the second functional, once it is predicted to gain under 4 meV more in the first or 8 meV in the second, and that gain is counted. One that runs out of steps may have up to 50 meV left. The size correction (after Kumagai and Oba) uses a static permittivity of 5.7 to 6.4 by axis.", "VASP then ran DD-RSH-CAM on three of the defect's structures and on the perfect cell, with the atoms held. Those are the states that were stable in r²SCAN or might become so, and the hybrid hasn't tested any other charge. The valence-band top is the perfect cell's highest level, moved by r²SCAN's step from its k-point to the true top, and the gap of 10.7 eV is DD-RSH-CAM's by our DFT code. These values leave out spin–orbit coupling, which hardly changes the ground state's gap. DD-RSH-CAM's share of exact exchange falls from 100% at short range to 44% at long range, which is the inverse of the crystal's electronic permittivity, and is half way between at 0.3 Å.", "Only the nearest neighbours are listed, so longer bonds may be left out.", "In our tests on seven alkali halides, DD-RSH-CAM's gap was within 0.45 eV of the measured one in five, and 0.8 and 1.3 eV too wide in the two fluorides. So this gap may be too wide, and levels may lie nearer one edge or both than is given.", "The remaining notes are on the crystal's structure and ground state.", "The gap of a halide in r²SCAN is typically 25 to 35% too narrow, by our tests."], "caution": "Some of these results are doubtful; see the notes after them.", "values": {"host_band_gap_eV": 10.75, "stable_charges": [0, -1], "further_charges_may_be_stable": true, "transition_levels": [{"charges": "0/-1", "above_valence_band_eV": 4.21, "below_conduction_band_eV": 6.54}]}, "structure": {"cell": {"a": 5.137, "c": 13.936}, "sites": [["Zn", "3a", 0, 0, 0], ["Sn", "3b", 0, 0, 0.5], ["F", "18f", 0.0037, 0.373, 0.2488]], "relaxed_in": "r²SCAN", "starting_structure": "a calculated one from the Materials Project"}, "ground_state": {"method": "r²SCAN", "program": "our DFT code", "energy_above_hull_meV_per_atom": 0, "magnetic_order": "none"}, "notes_on_the_results": {"notes": ["As the Fermi level rises through the gap, the defect's charge goes from 0 to −1. (0/−1) lies 4.21 eV above the valence-band top and 6.54 eV below the conduction-band bottom. No positive state was found to be stable in the gap (but no starting structure put a second hole into the first one's distortion).", "Counting from the valence-band top, the study from r²SCAN's energies, in HSE06's gap of 6.4 eV, has (0/−1) at 2.52 eV. That puts (0/−1) 3.84 eV below HSE06's conduction-band bottom. That study's energy at a charge of 0 isn't plain r²SCAN's, whose self-interaction tends to spread a carrier. The trapped hole's energy is taken from its orbital, as calculated in the same structure without that carrier.", "At a charge of −1, it has 6 F at 1.83 Å, where Sn had 6 F at 1.97 Å. At a charge of 0, with one unpaired electron and 97% of the atoms' spin on two F, it has 6 F at 1.75 to 1.89 Å, where Sn had 6 F at 1.97 Å, and lies 0.3 Å off the site.", "At a charge of 0, DD-RSH-CAM leaves a force of 1.0 eV/Å, net of any in the perfect cell, on an atom, so that state might gain up to some tenths of an eV by relaxing. With self-interaction taken out, the study in r²SCAN traps a hole 2.52 eV from the valence-band top, at a charge of 0. Methods can differ by half an eV or more on such a carrier, even on one structure.", "At a charge of +1, r²SCAN's own state would be stable. It is left out, since this method can't put a further hole's energy on the same footing as the trapped first one's, so the defect may well turn positive."]}, "run_times": {"this_property": ["Our DFT code, r²SCAN DFPT permittivity and Born charges with their ground state (8 atoms, 98 k-points, further k-points of its own for the field's response): 6 s on 16 vCPUs (AMD EPYC).", "Our DFT code, RPA@r²SCAN dielectric matrix at one q-point with its ground state (8 atoms, 4 k-points, 953 empty bands, 150 eV screening cutoff): 7 s on 16 vCPUs (AMD EPYC).", "Our DFT code, DD-RSH-CAM single point (8 atoms, 4×4×4 k-mesh): 16 s on 16 vCPUs (AMD EPYC).", "Our DFT code, r²SCAN single point (8 atoms, 98 k-points): 6 s on 4 vCPUs (AMD EPYC).", "Our DFT code, HSE06 single point (8 atoms, 4×4×4 k-mesh): 11 s on 16 vCPUs (AMD EPYC).", "Our DFT code, r²SCAN single point with band energies (8 atoms, 6×6×6 k-mesh, bands at 4 k-points): 7 s on 4 vCPUs (AMD EPYC).", "Our DFT code, r²SCAN DFPT Γ-point phonons, permittivity and Born charges with their ground state (8 atoms, 98 k-points, further k-points of its own for the field's response): 11 s on 16 vCPUs (AMD EPYC).", "pydefect, finite-size charge corrections, 18 runs: 2 to 3 s each on 4 vCPUs, summing to 39 s.", "Its runs, timed or not, include those on the perfect crystal, and the semilocal search for the defect's structures."]}}